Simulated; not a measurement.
{"formula": "Rb2TlInO4", "space_group": "P2/m", "property": "refractive index and optical absorption", "method": {"name": "r²SCAN by independent particles, moved to HSE06's gap, without excitons, local fields, phonons or spin–orbit coupling", "program": "dft", "known_error": "In our tests on 54 crystals with direct gaps over 1.2 eV, it missed the refractive index measured below the gap by 3% on average, while Abbe numbers were about a quarter too high, and absorption near the edge was often only half the measured."}, "notes": ["If p, d or f levels of Tl form a band edge, spin–orbit coupling mixes them, which can brighten a weak or forbidden transition, though not one that parity forbids.", "The onsets share the error of HSE06's gap. In our tests on 31 oxides and halides of Zn, Cd, Ga, In, Ge, Sn or Sb, HSE06's gap was nearly always narrower than the measured one, by 0.55 eV on average.", "The remaining notes are on the crystal's structure and ground state.", "The gap of an oxide of Zn, Cd, In or tetravalent Sn in r²SCAN is often half the real one."], "values": {"refractive_index_at_long_wavelengths": 2.02, "electronic_permittivity": 4.06, "refractive_index_at_589_nm": 2.09, "refractive_index_at_589_nm_by_polarisation": {"perpendicular to the ab plane": 2.01, "along b": 2.13, "along a": 2.14}, "birefringence_at_long_wavelengths": 0.114, "birefringence_at_589_nm": 0.127, "abbe_number": null, "onset_of_direct_absorption_at_1_per_μm_eV": 3.03, "onset_above_band_gap_eV": 0.56, "onset_of_direct_absorption_at_10_per_μm_eV": 3.74, "direct_absorption_at_589_nm_per_μm": 0, "efficiency_of_an_ideal_solar_cell_0.5_μm_thick_by_direct_absorption_percent": 4.1}, "structure": {"cell": {"a": 5.921, "b": 3.409, "c": 6.698, "beta": 107.09}, "sites": [["Rb", "1a", 0, 0, 0], ["Rb", "1e", 0.5, 0.5, 0], ["Tl", "1f", 0, 0.5, 0.5], ["In", "1g", 0.5, 0, 0.5], ["O", "2m", 0.2382, 0, 0.6806], ["O", "2n", 0.2844, 0.5, 0.3218]], "relaxed_in": "r²SCAN", "starting_structure": "a calculated one from the Alexandria database"}, "ground_state": {"method": "r²SCAN", "program": "dft", "energy_above_hull_meV_per_atom": 5, "magnetic_order": "none"}, "notes_on_the_results": {"notes": ["Every transition is moved up by 0.81 eV, which makes the least direct gap 2.69 eV, as in HSE06. The band gap in HSE06 is 2.47 eV, and without phonons nothing is absorbed between the two.", "The transition across r²SCAN's least direct gap, at Γ, is forbidden or nearly so: its Kane energy 2|p|²/m is under 0.01 eV. The first transition at that point whose mean Kane energy is 1 eV or more lies 0.32 eV higher.", "Direct absorption that is under 1 per μm, but can still matter in a thick piece, begins at the least direct gap of 2.69 eV.", "The polarisations' onsets lie close together: their spread, from where one reaches 1 per μm to where all do, is 0.06 eV.", "Up to 10 eV, the mean ε₂, smoothed by 0.1 eV, has peaks of 3.1 at 4.7 eV and 3.6 at 8.5 eV.", "The mean index rises by 0.0730 from 656 to 486 nm, for an Abbe number of 15.0, which doesn't count, since the crystal absorbs at or near those wavelengths.", "Sunlight (AM1.5G) offers 6.6 mA/cm² above the band gap of 2.47 eV, of which a film 500 nm thick on a mirror, with no reflection at its front, absorbs 2.1 by direct transitions. With only the radiative loss of a perfect absorber with that gap, a film's efficiency would be 4.1%."]}, "run_times": {"this_property": ["HSE06 single point with band energies (8 atoms, 72 k-points, bands at 4 k-points): 23 s on 16 vCPUs (Intel Xeon).", "r²SCAN single point with independent-particle optics (8 atoms, 140 k-points, 70-point k-mesh for the optics, 62 bands, k·p interpolation between the k-points): 39 s on 4 vCPUs (Intel Xeon).", "r²SCAN single point with independent-particle optics (8 atoms, 140 k-points, 1 k-point for the optics, 13 empty bands): 18 s on 4 vCPUs (Intel Xeon).", "Together these used 9.9 vCPU-minutes."]}}